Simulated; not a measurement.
{"series": "Zr(N(CH3)2)2*, on the clean faces of conductors", "what_changes": "the face", "about": "These values are gathered from the members' own records, and the series may have further members that aren't given here. A pair of members is compared in the methods that have both. The methods disagree on it if two put it in opposite orders, each by more than any stated margin, and it's otherwise too close to tell if one is within that margin. Signs are counted likewise. A percentage is null where the mean size is within the margin. Agreement between methods doesn't show that they're right.", "quantities": [{"quantity": "the energy of Zr(solid) + 4 CH4(g) + 2 NH3(g) → Zr(N(CH3)2)2* + 5 H2(g), in eV", "methods_and_checks": ["Plane-wave PAW DFT. rev-vdW-DF2 made the structures and vibrations, from starts that learned potentials proposed, and r²SCAN+rVV10, optB88-vdW and RPBE are single points on those structures. optB88-vdW is close kin to rev-vdW-DF2, so their agreement shows little, and RPBE has no dispersion, so it binds large fragments too weakly. A star marks what is adsorbed. Each fragment is alone in its cell on a clean face, where a film that grows is crowded and rough. Energies are electronic, with no zero-point energy unless they say so. Against 9 binding energies of H, O and small molecules on Ru, Rh and Ir, derived from measurements, the mean absolute error was 0.33 eV (29% of the mean size) in rev-vdW-DF2, 0.49 (43%) in r²SCAN+rVV10, 0.33 (29%) in optB88-vdW and 0.29 (25%) in RPBE. In rev-vdW-DF2, all of them were too strong. RPBE's error is mostly that of NH₃ and two alkanes, which it binds too weakly or not at all. In rev-vdW-DF2, 7 differences between them of over 0.2 eV (0.61 on average) were 25% off, and 100% had the right sign. So rev-vdW-DF2 missed our pass mark (0.2 eV and 25%, with differences under 50% off and 85% right in sign). Trends between faces are barely tested. No measured case had a halogen, a precursor or a large ligand, or was on Mo or a compound. In all 26 whole reactions that were checked against tabulated enthalpies (of metal halides, carbonyls and RuO₄), all four methods put the way from the gaseous precursor to the film too far uphill, by a mean 1.6 to 1.9 eV a molecule (47% to 57% of the mean size). Their spread doesn't show this error, and how it's shared among the steps is unknown."], "members": [{"member": "D0₂₃-ZrAl₃(110)", "rev-vdW-DF2": 1.13, "r²SCAN+rVV10": 1.34, "optB88-vdW": 0.96, "RPBE": 3.02}, {"member": "ZrSi₂(021)", "rev-vdW-DF2": 0.89, "r²SCAN+rVV10": 1.14, "optB88-vdW": 0.75, "RPBE": 3.0}], "agreement": {"margin": 0.05, "all methods but RPBE": {"on_each_member's_sign": {"agree": 2, "disagree": 0}, "on_each_pair's_order": {"agree": 1, "disagree": 0}}, "all methods": {"on_each_member's_sign": {"agree": 2, "disagree": 0}, "on_each_pair's_order": {"agree": 0, "disagree": 0, "too_close_to_tell": 1}}, "r²SCAN+rVV10 against rev-vdW-DF2": {"on_each_member's_sign": {"agree": 2, "disagree": 0}, "on_each_pair's_order": {"agree": 1, "disagree": 0}, "mean_difference": 0.23, "mean_absolute_difference_as_percent_of_the_mean_size": 22.8, "mean_absolute_difference_in_changes_between_members_as_percent_of_their_mean_size": 16.7}, "optB88-vdW against rev-vdW-DF2": {"on_each_member's_sign": {"agree": 2, "disagree": 0}, "on_each_pair's_order": {"agree": 1, "disagree": 0}, "mean_difference": -0.155, "mean_absolute_difference_as_percent_of_the_mean_size": 15.3, "mean_absolute_difference_in_changes_between_members_as_percent_of_their_mean_size": 12.5}, "RPBE against rev-vdW-DF2": {"on_each_member's_sign": {"agree": 2, "disagree": 0}, "on_each_pair's_order": {"agree": 0, "disagree": 0, "too_close_to_tell": 1}, "mean_difference": 2.0, "mean_absolute_difference_as_percent_of_the_mean_size": 198.0, "mean_absolute_difference_in_changes_between_members_as_percent_of_their_mean_size": 91.7}}}]}